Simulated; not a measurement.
{"step": "cyclo[C(O)CCHCHCH]* → CHCHCHCCO*", "face": "Cu(111)", "about": "Part of a network of reactions for the thermal atomic layer deposition of Cu on itself. The slab was cut from the crystal at rev-vdW-DF2's lattice (a = 3.608 Å), and is 6.2 Å thick, with its lowest 50% of atoms held. In rev-vdW-DF2's tests of this slab with Cl, CO and an adatom, a finer k-mesh than the energies' moved an energy of adsorption by up to 0.02 eV (1.4%), a wider cell (where the site was the same) by 0.03 eV (2.2%), and more held layers by 0.04 eV (3.0%), where the percentages are of those energies' mean size.", "method": "Plane-wave PAW DFT in our DFT code. rev-vdW-DF2 made the structures and vibrations, from starts that learned potentials proposed, and r²SCAN+rVV10, optB88-vdW and RPBE are single points on those structures. optB88-vdW is close kin to rev-vdW-DF2, so their agreement shows little, and RPBE has no dispersion, so it binds large fragments too weakly. A star marks what is adsorbed. Each fragment is alone in its cell on a clean face, where a film that grows is crowded and rough. Energies are electronic, with no zero-point energy unless they say so. The slab is Cu64, with its lowest 32 atoms held, in a cell of 0.90 nm² by 22.5 Å, with a dipole correction. Its k-mesh is 2×2 shifted for structures and 4×4 shifted for energies, which are extrapolated from a Gaussian smearing of 0.2 eV. Each energy had a search for lower electronic states. rev-vdW-DF2's also tested for a magnet, and the other methods have spin only where it found one. Wavenumbers are with the slab held still, so by the reduced mass the stretch of a bond to one of its atoms is too low, by up to about half where that atom is much the lighter. Reactants and products are each at their lowest found, and apart, from runs that aren't among those timed here. Atoms count as bonded within 1.22 times the sum of their covalent radii plus 0.1 Å, and hollows of different stacking aren't told apart.", "search": "The learned potential PET-MAD began 18 scans and 40 guesses with the bonds half made, and refined the lowest, which it also tried at 24 other places. Another learned potential climbed from 32 copies of the lowest tops. DFT tried 3 of the lowest paths, and a lower one may exist. Moves between sites and conformers are taken to be faster than the step. One calculator jumped between all these structures, which is the likely cause of any warning on its trajectory's energy.", "known_errors": ["Against 15 barriers of small molecules on Ru, Rh, Ir and NiAl, derived from measurements (three are those of functionals that match molecular beams, one of them RPBE), the mean absolute error was 0.41 eV (46% of the mean size) in rev-vdW-DF2, 0.50 (55%) in r²SCAN+rVV10, 0.35 (39%) in optB88-vdW and 0.16 (18%) in RPBE. On average rev-vdW-DF2 put the 7 from the gas 0.56 eV (77%) too low, the 5 splittings on the surface 0.29 eV (31%) too low and the 3 recombinations 0.28 eV (22%) too high. In rev-vdW-DF2, 29 differences between them of over 0.2 eV (0.87 on average) were 58% off, and 86% had the right sign. So rev-vdW-DF2 missed our pass mark (0.2 eV and 25%, with differences under 50% off and 85% right in sign). RPBE met it. Trends between faces are barely tested. No measured case had a halogen, a precursor or a large ligand, or was on Mo or a silicide.", "A random 162 steps were searched again on PET-MAD alone, about three times as hard and from another seed. In rev-vdW-DF2 its top was over 0.1 eV lower (about 14% of a typical barrier) in 24, and that much higher in 11. Only 10 of the lower ones were converged saddles that lead to the products, and those were at most 0.5 eV lower.", "As a test of the program alone, VASP made r²SCAN+rVV10 single points on the same structures for 1099 steps of smaller fragments without spin. Its barriers differed from our DFT code's by a mean 0.004 eV (0.6% of their mean size), and by at most 0.03."], "outcome": "The top is a saddle that was converged on DFT's forces, with a negative curvature along its mode. DFT relaxations from its two sides gave the structures before and after it. Those could stop at 0.05 eV/Å, so either may be a shelf and no true minimum.", "top_above_the_reactants_eV": {"rev-vdW-DF2": 1.38, "r²SCAN+rVV10": 1.46, "optB88-vdW": 1.41, "RPBE": 1.24, "range": "0.22 eV, 16% of their mean size (0.08 eV without RPBE)"}, "reaction_energy_eV": {"rev-vdW-DF2": 0.61, "r²SCAN+rVV10": 0.66, "optB88-vdW": 0.59, "RPBE": 0.33, "range": "0.33 eV, 60% of their mean size (0.07 eV without RPBE)", "signs": "agree"}, "rates": {"about": "By transition-state theory, at kT/h over the highest in free energy of the top and the two sides, with no tunnelling, diffusion or count of equivalent paths. Where two fragments meet, a constant is per site, and is to be multiplied by both coverages. The adsorbate's atoms vibrate harmonically on a rigid slab, with imaginary modes and those under 50 cm⁻¹ raised to that, which understates the entropy of what is loosely bound.", "°C": [200, 300, 400], "forward": {"rev-vdW-DF2_zero_point_change_to_the_top_eV": -0.09, "rev-vdW-DF2_prefactor_over_the_top_at_300_°C_per_s": "3.5e+13", "log10_rate_constant_per_s": {"rev-vdW-DF2": [-0.4, 2.2, 3.9], "r²SCAN+rVV10": [-1.2, 1.4, 3.3], "optB88-vdW": [-0.7, 1.9, 3.7], "RPBE": [1.1, 3.4, 5.0], "range": [2.3, 2.0, 1.7], "range_without_RPBE": [0.8, 0.8, 0.6]}}, "backward": {"rev-vdW-DF2_zero_point_change_to_the_top_eV": -0.04, "rev-vdW-DF2_prefactor_over_the_top_at_300_°C_per_s": "2.0e+12", "log10_rate_constant_per_s": {"rev-vdW-DF2": [4.5, 5.8, 6.8], "r²SCAN+rVV10": [4.1, 5.6, 6.6], "optB88-vdW": [4.0, 5.4, 6.5], "RPBE": [3.0, 4.6, 5.8], "range": [1.5, 1.2, 1.0], "range_without_RPBE": [0.5, 0.4, 0.3]}}}, "in_rev-vdW-DF2": {"apart": {"cyclo[C(O)CCHCHCH]*": "O to 2 Cu; C to 1 Cu (×3); C to 2 Cu", "CHCHCHCCO*": "C to 3 Cu; C to 1 Cu (×2); C to 2 Cu"}, "along_the_path": {"before": {"eV_against_the_top_on_the_structures_mesh": -1.31, "parting_C2–C8_Å": 1.45, "bonded": "O to 2 Cu; C to 1 Cu (×3); C to 2 Cu"}, "top": {"eV_against_the_top_on_the_structures_mesh": 0.0, "parting_C2–C8_Å": 2.1, "bonded": "C to 1 Cu (×3); C to 2 Cu (×2)"}, "after": {"eV_against_the_top_on_the_structures_mesh": -0.58, "parting_C2–C8_Å": 3.94, "bonded": "C to 3 Cu (×2); C to 1 Cu (×2)"}}, "at_the_top": {"bonds_to_the_slab_Å": {"C2–Cu(s)": [2.1], "C3–Cu(s)": [1.98, 2.31], "C4–Cu(s)": [2.1], "C6–Cu(s)": [2.27], "C8–Cu(s)": [2.11, 2.15]}, "own_bonds_Å": {"O1–C2": 1.2, "C2–C3": 1.44, "C3–C4": 1.44, "C4–H5": 1.09, "C4–C6": 1.46, "C6–H7": 1.09, "C6–C8": 1.42, "C8–H9": 1.1}, "bader_charge_e": -0.79, "bader_charges_e": {"O1": -1.08, "C2": 0.88, "C3": -0.24, "C4": -0.11, "H5": 0.07, "C6": -0.08, "H7": 0.07, "C8": -0.35, "H9": 0.06}, "work_function_eV": {"clean": 5.02, "with_it": 4.68}, "d_band_centre_of_the_bonded_atoms_when_clean_eV": -2.44, "largest_move_of_a_slab_atom_Å": 0.2, "wavenumbers_cm-1": "306i 79 97 116 167 235 273 294 400 464 532 567 711 727 748 822 868 956 1035 1126 1150 1270 1340 1748 2980 3047 3083", "structure_Å": "O1 0.00 0.00 2.63; C2 -0.12 -1.01 2.00; C3 -1.06 -2.06 1.71; C4 -0.44 -3.32 2.05; H5 -1.03 -4.16 2.42; C6 1.00 -3.28 2.19; H7 1.51 -4.01 2.83; C8 1.64 -2.12 1.70; H9 2.52 -1.76 2.25; Cu(s) 0.67 -1.21 0.06; Cu(s) -2.07 -1.35 0.17; Cu(s) -0.72 -3.54 -0.03; Cu(s) 1.88 -3.55 0.11"}}, "run_times": ["a search for a fragment's poses with the learned potential PET-MAD (73 atoms): 951 s on 16 vCPUs (Intel Xeon).", "a search for a step's saddles with the learned potential PET-MAD (73 atoms): 512 s on 16 vCPUs (AMD EPYC).", "rev-vdW-DF2 search for a saddle and its ends in our DFT code, with the learned potential PET-MAD choosing the steps, 2 runs (73 atoms): 429 to 663 s each on 16 vCPUs (AMD EPYC, Intel Xeon).", "rev-vdW-DF2 relaxation of a slab in our DFT code (64 atoms): 33 s on 16 vCPUs (AMD EPYC).", "rev-vdW-DF2 single point on a slab in our DFT code, with a search for lower electronic states, 3 runs (64 to 73 atoms): 61 to 422 s each on 16 vCPUs (AMD EPYC, Intel Xeon).", "r²SCAN+rVV10 single point on a slab in our DFT code, with a search for lower electronic states, 2 runs (64 to 73 atoms): 156 to 219 s each on 16 vCPUs (AMD EPYC).", "optB88-vdW single point on a slab in our DFT code, with a search for lower electronic states, 2 runs (64 to 73 atoms): 51 to 95 s each on 16 vCPUs (AMD EPYC).", "RPBE single point on a slab in our DFT code, with a search for lower electronic states, 2 runs (64 to 73 atoms): 42 to 118 s each on 16 vCPUs (AMD EPYC, Intel Xeon).", "searches for saddles and their ends with a learned potential, and not DFT (73 atoms): 20 s on one shared H100.", "rev-vdW-DF2 force constants of an adsorbate by finite differences in our DFT code, 2 runs (73 atoms): 406 to 442 s each on 16 vCPUs (AMD EPYC)."]}